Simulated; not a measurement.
{"formula": "CsRb2CrF6", "space_group": "P-1", "property": "magnetic ordering temperature, exchange couplings and magnons", "method": {"name": "r²SCAN+U (U = 1 eV on Cr) fit to collinear orders' energies, with a classical Monte Carlo", "program": "The DFT code and UppASD 6.0.2", "known_error": "On oxides and fluorides with a U it was mostly too low, and came within a quarter of the measured ordering temperature for 7 of 9 in our first test but only 1 of 11 in a second, where it gave 0.1 to 2 times the measured one, and it was far too high for a ferromagnetic iodide."}, "notes": ["These values belong to the calculated collinear order, which may well not be the real one, and another order would have others.", "The couplings are from the energies of collinear orders, with the relaxed crystal held. 20 runs were made, in cells of up to 40 atoms. The k-meshes have 12 to 24 points.", "The remaining notes are on the crystal's structure and ground state.", "In our tests on five chlorides and bromides, the gap in r²SCAN with a U was up to 1.5 eV too narrow. We have tested no fluoride, whose gap may be several eV too narrow.", "r²SCAN+U can choose the wrong magnetic order, or give one to a crystal that really has none."], "caution": "The crystal's structure or ground state is in some doubt; see the notes after the results.", "values": {"curie_temperature_K": null}, "structure": {"cell": {"a": 6.204, "b": 6.449, "c": 6.498, "alpha": 63.48, "beta": 62.9, "gamma": 62.19}, "sites": [["Cs", "1a", 0, 0, 0], ["Rb", "2i", 0.2467, 0.2593, 0.2716], ["Cr", "1h", 0.5, 0.5, 0.5], ["F", "2i", 0.2257, 0.366, 0.6572], ["F", "2i", 0.2696, 0.7893, 0.6016], ["F", "2i", 0.4121, 0.6505, 0.2052]], "relaxed_in": "r²SCAN+U (U = 1 eV on Cr)", "starting_structure": "a calculated one from the Alexandria database"}, "ground_state": {"method": "r²SCAN+U", "program": "dft", "energy_above_hull_meV_per_atom": 36, "magnetic_order": "ferromagnetic", "kind_of_order_is_decided_in_this_method": false}, "notes_on_the_results": {"notes": ["They are fitted to E = −Σ J e·e over pairs of unit vectors, so a positive J favours parallel spins. There are 7 couplings, out to 9.2 Å, which take in those of longer bonds. The fit misses the energies by 0.00 meV per spin, where those energies span 0.03 meV per spin. The spins are Cr 3.0 μB, by the orders' net moments.", "No coupling reaches 0.01 meV, so its spins are as good as free, and there are no values.", "The remaining notes are on the crystal's structure and ground state.", "The magnetic order is undecided, since the lowest states are too close to rank with confidence.", "The gap depends on the order: in r²SCAN+U and on the same k-points, another state, with opposed spins and no net moment, has a gap that is 0.09 eV wider."]}, "run_times": {"this_property": ["r²SCAN+U single point, 20 runs (spin-polarised): from 4 s (20 atoms, 24 k-points) to 45 s (40 atoms, 12 k-points) on 16 vCPUs, summing to 4.2 min."]}}